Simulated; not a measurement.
{"formula": "CeTcH4", "space_group": "Ama2", "property": "effective masses", "method": {"name": "r²SCAN without spin–orbit coupling or phonons, as the bare bands' conductivity masses, averaged over each edge's carriers at 300 K", "program": "The DFT code and BoltzTraP2 26.3.1", "known_error": "We have no test on magnets or on bands as narrow as its holes', whose masses depend strongly on the functional, and whose real carriers often hop as small polarons."}, "notes": ["A carrier's mass is the harmonic mean over directions.", "The distance to the next band is the least at one k-point, among the states within 0.1 eV of the edge.", "The moments are held in their order, which a real crystal may have lost at 300 K. Another order, even of nearly the same energy, can halve or double a heavy mass.", "Values are capped at 50 mₑ. A heavier mass is only rough, and the interpolation's noise can make it far too light.", "Coordinates of k are in the reciprocal axes of the conventional cell.", "The remaining notes are on the crystal's structure and ground state.", "r²SCAN leaves the 4f electron of trivalent Ce at the Fermi level, which can make an insulator a metal. A partly filled 4f shell has several states in r²SCAN, and a calculation can end in one that is up to 0.1 eV per atom above the lowest.", "Beside the open 4f shell of trivalent Ce, Eu or Yb, the gap in r²SCAN usually opens at the 4f levels, and was 4 to 8 times too narrow in our tests on five oxides.", "r²SCAN can choose the wrong magnetic order, or give one to a crystal that really has none."], "caution": "Some of these results are doubtful; see the notes after them.", "structure": {"cell": {"a": 5.176, "b": 12.366, "c": 3.737}, "sites": [["Ce", "4b", 0.25, 0.1325, 0], ["Tc", "4b", 0.25, 0.404, 0.0036], ["H", "4a", 0, 0, 0.5927], ["H", "4b", 0.25, 0.401, 0.5049], ["H", "8c", 0.0141, 0.3058, 0.9967]], "relaxed_in": "r²SCAN", "starting_structure": "a calculated one from the Alexandria database"}, "values": {"electron_mass_mₑ": 0.76, "electron_masses_by_direction_mₑ": {"along c": 0.26, "along a": 6.2, "along b": "over 50"}, "electron_density_of_states_mass_mₑ": 5.2, "effective_density_of_conduction_states_at_300_K_per_cm3": 3e+20, "conduction_bottom_at": "near k = (0.37, 0.43, 0.5)", "distance_to_the_next_conduction_band_of_its_spin_eV": 0.02, "hole_mass_mₑ": 24, "hole_masses_by_direction_mₑ": {"along c": 12, "along b": 48, "along a": "over 50"}, "hole_density_of_states_mass_mₑ": 19, "effective_density_of_valence_states_at_300_K_per_cm3": 2e+21, "valence_top_at": "zone-boundary point k = (0.5, 0, 0)", "distance_to_the_next_valence_band_of_its_spin_eV": 0.5}, "ground_state": {"method": "r²SCAN", "program": "dft", "energy_above_hull_meV_per_atom": 0, "magnetic_order": "antiferromagnetic"}, "notes_on_the_results": {"notes": ["Electrons, whose edge lies at a point near k = (0.37, 0.43, 0.5): 0.26 mₑ along c, 6.23 along a and 110 along b, with a harmonic mean of 0.76. Their density-of-states mass, with all bands and valleys, is 5.19 mₑ. At the edge's own wavevector, the next band of its spin lies 0.08 eV higher. Among the states within 0.1 eV of the edge, that vertical distance falls to about 0.02 eV.", "Holes, whose edge lies at the zone-boundary point k = (0.5, 0, 0): 11.8 mₑ along c, 47.6 along b and 55 along a, with a harmonic mean of 24.1. Their density-of-states mass, with all bands and valleys, is 18.6 mₑ. At the edge's own wavevector, the next band of its spin lies 0.72 eV lower. Among the states within 0.1 eV of the edge, that vertical distance falls to about 0.50 eV.", "HSE06 puts the conduction bottom near k = (0.4, 0.5, 0.5), so the electrons' masses may differ from these.", "HSE06 puts the valence top at Γ, so the holes' masses may differ from these.", "The gap of these bands, 0.17 eV, is well under HSE06's, 1.77, so a light band's mass is probably too light.", "The conduction band may be cerium's 4f, which r²SCAN misplaces.", "The remaining notes are on the crystal's structure and ground state.", "The crystal's relaxation began in space group Cmcm with 12 atoms in the primitive cell, and didn't keep that symmetry.", "Against the structure on which the magnetic orders were first compared, the lowest one's relaxation shifts atoms by up to 0.29 Å."]}, "run_times": {"this_property": ["r²SCAN single point with band energies, 6 runs (12 atoms, 300 k-points, spin-polarised): from 19 s (bands at 1 k-point) to 52 s (bands at 320 k-points) on 16 vCPUs (Intel Xeon), summing to 3.5 min.", "BoltzTraP2, band interpolation and Boltzmann transport (12 atoms, 6 bands, 641 irreducible k-points): 12 s on 4 vCPUs (AMD EPYC).", "Together these used 56 vCPU-minutes."]}}